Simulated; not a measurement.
{"formula": "Ca10Ge16B6O51", "space_group": "Pba2", "property": "the band gap in LAK, TASK, mTASK or HLE17, semilocal stand-ins for a hybrid", "method": {"name": "a meta-GGA made for gaps, starting from the crystal as relaxed in r²SCAN", "program": "VASP 6.6.1", "settings": {"functional": "LAK"}, "run_in": "LAK", "in_general": "Each meta-GGA is self-consistent on the ground state's structure and magnetic order, without spin–orbit coupling. Against measured gaps, our mean signed errors for s–p semiconductors and for insulators over 4.5 eV were: TASK +0.1 and −0.5 eV, mTASK +0.4 and +0.5, LAK −0.2 and −2.4, HLE17 −0.3 and −1.7, and r²SCAN −0.6 and −2.5. All were low for oxides with empty d shells, and TASK averaged −0.7 in oxides and fluorides. VASP gives the levels, and our own scripts find the band edges. Any check in GPAW calls Libxc through a wrapper of our own for LAK and HLE17, and makes some of its PAW files afresh."}, "values": {"band_gap_in_LAK_in_eV": 3.93, "excess_of_the_least_direct_gap_over_the_band_gap_in_LAK_in_eV": 0.06}, "structure": {"cell": {"a": 15.12, "b": 26.385, "c": 4.721}, "sites": [["Ca", "4c", 0.0071, 0.0991, 0], ["Ca", "4c", 0.1159, 0.7957, 0.0122], ["Ca", "4c", 0.1384, 0.6462, 0.9993], ["Ca", "4c", 0.1466, 0.2234, 0.0136], ["Ca", "4c", 0.2451, 0.9244, 0.0307], ["Ge", "4c", 0.0091, 0.7155, 0.5129], ["Ge", "4c", 0.0412, 0.4224, 0.5204], ["Ge", "4c", 0.0808, 0.3461, 0.0206], ["Ge", "4c", 0.1073, 0.9941, 0.5119], ["Ge", "4c", 0.1468, 0.5252, 0.5167], ["Ge", "4c", 0.1887, 0.1296, 0.5192], ["Ge", "4c", 0.2154, 0.0493, 0.019], ["Ge", "4c", 0.215, 0.3231, 0.5248], ["B", "4c", 0.0197, 0.1781, 0.4808], ["B", "4c", 0.1236, 0.8811, 0.4903], ["B", "4c", 0.2006, 0.7228, 0.5509], ["O", "2a", 0, 0, 0.6757], ["O", "4c", 0.0022, 0.3822, 0.7898], ["O", "4c", 0.0058, 0.2283, 0.3249], ["O", "4c", 0.0173, 0.6681, 0.2546], ["O", "4c", 0.0251, 0.1812, 0.7741], ["O", "4c", 0.0499, 0.854, 0.3614], ["O", "4c", 0.0566, 0.5559, 0.3547], ["O", "4c", 0.0677, 0.2888, 0.7874], ["O", "4c", 0.103, 0.1583, 0.3313], ["O", "4c", 0.1065, 0.4699, 0.6842], ["O", "4c", 0.1114, 0.4008, 0.2497], ["O", "4c", 0.1109, 0.7183, 0.6966], ["O", "4c", 0.1117, 0.0411, 0.2482], ["O", "4c", 0.1162, 0.9348, 0.3444], ["O", "4c", 0.1289, 0.8821, 0.7835], ["O", "4c", 0.1449, 0.0914, 0.7883], ["O", "4c", 0.1471, 0.3015, 0.2518], ["O", "4c", 0.1767, 0.3638, 0.7899], ["O", "4c", 0.1845, 0.9938, 0.7897], ["O", "4c", 0.187, 0.5652, 0.7856], ["O", "4c", 0.2006, 0.7225, 0.2592], ["O", "4c", 0.2034, 0.8575, 0.3413], ["O", "4c", 0.2208, 0.5045, 0.2513], ["O", "4c", 0.239, 0.7698, 0.6969], ["O", "4c", 0.2455, 0.6034, 0.2514], ["O", "4c", 0.2477, 0.1783, 0.6942]], "relaxed_in": "r²SCAN", "starting_structure": "a measured one from the Crystallography Open Database"}, "notes_on_the_results": {"notes": ["Band gap in LAK, by VASP, on the structure that r²SCAN gave: 3.93 eV, indirect, from the zone-boundary point k = (0, 0, 0.5) to Γ. The least direct gap is 3.99 eV, at Γ. Here k is in the reciprocal axes of the conventional cell.", "Band gap in r²SCAN itself, by our DFT code in the ground state: 3.81 eV, indirect, from the zone-boundary point k = (0, 0, 0.5) to Γ."]}, "run_times": {"this_calculation": ["VASP, LAK ground state and band-edge search (166 atoms, 8 k-points): 11 h on 60 vCPUs (AMD EPYC)."]}}